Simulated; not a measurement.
{"formula": "AcRe2O8Br", "space_group": "C2/m", "property": "electric field gradients and quadrupole couplings", "method": {"name": "r²SCAN", "program": "dft", "known_error": "In our tests on 74 crystals, 83 quadrupole couplings of various elements lay typically 10% from the measured ones, and within 25% four times in five, though small ones can be far off."}, "notes": ["The gradients are for atoms at rest. Vzz is the tensor's principal value of largest size. A coupling is the size of eQVzz/h, for the isotope's tabulated quadrupole moment Q (Stone, IAEA, INDC(NDS)-0833, 2021). A site's number counts its element's sites in the structure's order. The gradients are calculated with harder PAW data than usual, which can change the gradients at elements other than Re by about a tenth.", "Spin–orbit coupling is left out, which can move the gradients at and beside Re. In our tests it moved some heavy elements' by next to nothing, and Bi's in Bi₂Se₃ by over half.", "The remaining notes are on the crystal's structure and ground state.", "The gap in r²SCAN is typically 20 to 30% too narrow, by our tests.", "With spin–orbit coupling a gap in r²SCAN is usually too narrow, so it needn't be nearer the real one than the gap without."], "values": {"sites": {"Ac": {"Vzz_1e21_V_per_m2": 14.3, "asymmetry": 0.13}, "Re": {"Vzz_1e21_V_per_m2": -1.1, "asymmetry": 0.2, "Vzz_axis": "at 88° to its shortest bond (to O)", "isotope": "187Re", "quadrupole_coupling_size_MHz": 51.4, "highest_NQR_line_MHz": 15.3}, "O1": {"Vzz_1e21_V_per_m2": 3.63, "asymmetry": 0.47, "isotope": "17O", "quadrupole_coupling_size_MHz": 2.25, "highest_NQR_line_MHz": 0.647}, "O2": {"Vzz_1e21_V_per_m2": 1.36, "asymmetry": 0.0, "isotope": "17O", "quadrupole_coupling_size_MHz": 0.841, "highest_NQR_line_MHz": 0.252}, "O3": {"Vzz_1e21_V_per_m2": 3.79, "asymmetry": 0.38, "isotope": "17O", "quadrupole_coupling_size_MHz": 2.35, "highest_NQR_line_MHz": 0.685}, "Br": {"Vzz_1e21_V_per_m2": 11.7, "asymmetry": 0.13, "isotope": "79Br", "quadrupole_coupling_size_MHz": 87.0, "highest_NQR_line_MHz": 43.6}}}, "structure": {"cell": {"a": 12.354, "b": 7.078, "c": 6.16, "beta": 94.33}, "sites": [["Ac", "2a", 0, 0, 0], ["Re", "4i", 0.3244, 0, 0.7763], ["O", "4i", 0.1997, 0, 0.8882], ["O", "4i", 0.3051, 0, 0.4999], ["O", "8j", 0.1029, 0.3003, 0.1383], ["Br", "2c", 0, 0, 0.5]], "relaxed_in": "r²SCAN", "starting_structure": "a calculated one from the Alexandria database"}, "ground_state": {"method": "r²SCAN", "program": "dft", "energy_above_hull_meV_per_atom": 20, "magnetic_order": "none"}, "notes_on_the_results": {"notes": ["By Löwdin's projections, Re's d orbitals hold 4.56 electrons, and dxy + dx²−y² − (dxz + dyz)/2 − dz² is +0.02, with z along the axis of Vzz. These counts move charge from anions to cations, so they compare only between sites with like neighbours, and to about 0.03 electron. A positive imbalance makes Vzz more positive, but uneven p orbitals, which aren't counted, often outweigh it."]}, "run_times": {"this_property": ["r²SCAN single point with electric field gradients (12 atoms, 144 k-points, 800 eV cutoff): 1.8 min on 4 vCPUs (Intel Xeon).", "r²SCAN single point (12 atoms, 144 k-points): 57 s on 4 vCPUs (Intel Xeon).", "Together these used 11 vCPU-minutes."]}}